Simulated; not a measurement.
{"case": "C in place of Si at the interface of NiSi₂(110) on Si(110)", "method": "The results below are calculated by density functional theory, and not measured. Each follows the name of its functional. The learned potential PET-MAD relaxed 227 starting structures. From its lowest, r²SCAN in our DFT code (PAW, 500 eV, Gaussian smearing of 0.1 eV) relaxed 20 to 0.02 eV/Å on a shifted 3×3 k-mesh, and gave the listed sites' values on 6×5. The slab has a dipole correction. Its two ends are held, at the distance that PET-MAD's relaxation or else the clean cell gave, unless r²SCAN's stress across it was over 0.3 GPa and so reset that. HSE06, also in our DFT code, ran on the whole cell at r²SCAN's structures. Its value is its difference from r²SCAN on 4×3, added to r²SCAN's. Taking that on 3×3 instead moves the energies and shifts that are given by up to 0.01 eV. For 5 of HSE06's sites our DFT code warned that a state with a gap or unpaired electrons might lie lower, which wasn't pursued. Band edges are the bulk crystal's in the same functional, placed in the cell by the potential at its atoms. For the lower density, only each region's lowest site, and any undistorted rival of a distorted one, were relaxed again by r²SCAN in a wider cell, with spin where they had it and values on 3×3. The meshes leave a change of under about 0.03 eV between the densities unresolved. A site has spin only where a moment is given. Nothing has spin–orbit coupling.", "check_against_measurements": "This method failed its check against measurements: r²SCAN missed 14 segregation and partition energies at silicides and germanides by 0.46 eV (root mean square), against 0.28 eV for guessing zero, though nearly all of those rest on one study each and about half weren't at equilibrium. Its shifts at the lowest site missed 22 measured changes in the effective barrier, mostly at unknown densities of dopant, by 0.26 eV, against 0.29 eV for guessing no change, and had the right sign for only 11 of the 15 that were 0.1 eV or more. No measurement tested the segregation energy from the semiconductor's interior, which site is lowest, the barriers themselves, or any value in HSE06 or at the lower density.", "numerical_checks": "In 24 cases at contacts, r²SCAN single points in VASP came within 0.08 eV of our DFT code's for one segregation energy each and any shift, and a finer k-mesh moved those by up to 0.04 eV. A longer search found no lower site for that energy but for a form of Se in Si that only a dense sheet can take. A slab thinner by a fifth moved four dopants' energies at one contact by up to 0.07 eV from the semiconductor's interior and 0.13 eV from the metal's.", "limits": "This is one ordered interface at 0 K, with one dopant atom in each cell. It has no steps, dislocations, vacancies, clusters or second phases, which can dominate a real sample, and nothing tests whether so much of the dopant would dissolve.", "interface": "Calculated figures here are r²SCAN's, unless another method is named. NiSi₂ (fluorite type, space group Fm-3m, with a = 5.39 Å before straining) is laid with its (110) face on Si(110), and its [0 0 1] direction along the semiconductor's [0 0 1]. The semiconductor has r²SCAN's own lattice, and the contact is strained to fit it, by +1.1% both along that direction and across it. That leaves it under a mean tension of 2.0 GPa, which a relaxed film lacks. That stress lowers a dopant's energy inside the contact by about 0.06 eV for each 5 Å³ that it adds, and does the opposite for one that shrinks the crystal. The Si ends in a plane of 6 Si. The next plane has 6 Si and 3 Ni, and the one over it 6 Si and 3 Ni. The bonds from the semiconductor to the contact, up to 1.2 times the sum of the covalent radii, are 6 Si–Si of 2.37 to 2.61 Å and 3 Si–Ni of 2.37 Å. The slab has 29 Å of the semiconductor under 15 Å of the contact. The contact's far face is held on the strained crystal's sites, and is bare. Hydrogen closes every bond of the semiconductor's far face. The learned potential PET-MAD searched over where each crystal ends and how the two lie, with single atoms of Ni and Si added or removed, and r²SCAN relaxed 10 of its lowest structures. The lowest of those was taken. Short anneals with that potential then found no lower arrangement of the same atoms. The search may have missed a lower structure, and kept only abrupt ones, so any mixing or further reaction of the two crystals is left out. The structure wasn't compared with a measured one.", "definitions": "The segregation energy is that of the cell with C on the lowest site found at the interface, less that with it on the lowest found in one side's interior, both in place of Si. It is negative where the dopant prefers the interface, which reaches from about 5.1 Å under the boundary to 3.8 Å over it. The boundary is the height at which Si, below, meets NiSi₂. The energies in sites count from that lowest site at the interface. Every cell is neutral and has one dopant, so in an interior too the dopants form a sheet. Its carriers can pass to the other side, 1 to 2 nm away, so that reference isn't a bulk crystal's at a set Fermi level. The shift is the doped cell's barrier for electrons less the clean cell's, from the electrostatic potential at the deep atoms of each side, so that it includes any band bending in the first 1 to 2 nm. The barrier for holes changes by as much the other way. A barrier lies between the Fermi level and a band edge of bulk Si, and is negative where the Fermi level is in that band. C was also tried in place of Ni or as an interstitial, with DFT only where the potential put that near the lowest. Sites that replace different atoms are compared at the chemical potentials that the crystals Si and NiSi₂ set.", "warnings": ["Some of these results are doubtful; see the notes after them."], "dopant_density_in_1e14_per_cm2": 1.59, "segregation_energy_eV": {"from the interior of Si": {"r2SCAN": -0.28, "HSE06": -0.3}, "from the interior of NiSi₂": {"r2SCAN": -2.79, "HSE06": -2.95}}, "electron_barrier_shift_eV": {"r2SCAN": 0.04, "HSE06": 0.05}, "lowest_site_at_the_interface": {"relaxed_in": "r2SCAN", "place": "the second atomic layer of Si", "sort": "in place of Si", "height_over_the_boundary_A": -3.0, "neighbours": "4 Si at 1.99 to 2.02 Å", "replaces_atom": 88}, "partition_energy_eV": {"inside NiSi₂ less inside Si": {"r2SCAN": 2.52, "HSE06": 2.65}}, "barriers_eV": {"r2SCAN": {"clean": {"for electrons": 0.33, "for holes": 0.45}, "doped": {"for electrons": 0.37, "for holes": 0.41}}, "HSE06": {"clean": {"for electrons": 0.46, "for holes": 0.69}, "doped": {"for electrons": 0.51, "for holes": 0.64}}}, "at_a_lower_density_in_r2SCAN": {"dopant_density_in_1e14_per_cm2": 0.8, "segregation_energy_eV": {"from the interior of Si": -0.32, "from the interior of NiSi₂": -2.77}, "electron_barrier_shift_eV": 0.02, "neighbours_at_the_interface": "4 Si at 1.99 to 2.00 Å"}, "over_all_sorts_of_site_in_r2SCAN": {"lowest_sort": {"at the interface": "in place of Si", "inside Si": "in place of Si", "inside NiSi₂": "as an interstitial"}, "segregation_energy_eV": {"from the interior of Si": -0.28, "from the interior of NiSi₂": -2.07}, "electron_barrier_shift_eV": 0.04}, "sites": [{"relaxed_in": "r2SCAN", "place": "the interior of Si", "sort": "in place of Si", "height_over_the_boundary_A": -16.4, "neighbours": "4 Si at 1.99 to 2.04 Å", "replaces_atom": 45, "counts_as_the_interface": false, "energy_eV": {"r2SCAN": 0.28, "HSE06": 0.3}}, {"relaxed_in": "r2SCAN", "place": "the fifth atomic layer of Si", "sort": "in place of Si", "height_over_the_boundary_A": -8.7, "neighbours": "4 Si at 1.99 to 2.04 Å", "replaces_atom": 53, "counts_as_the_interface": false, "energy_eV": {"r2SCAN": 0.26}}, {"relaxed_in": "r2SCAN", "place": "the third atomic layer of Si", "sort": "in place of Si", "height_over_the_boundary_A": -4.9, "neighbours": "4 Si at 1.98 to 2.03 Å", "replaces_atom": 85, "counts_as_the_interface": true, "energy_eV": {"r2SCAN": 0.18, "HSE06": 0.2}, "electron_barrier_shift_eV": {"r2SCAN": 0.01, "HSE06": 0.01}}, {"relaxed_in": "r2SCAN", "place": "the third atomic layer of Si", "sort": "in place of Si", "height_over_the_boundary_A": -4.9, "neighbours": "4 Si at 1.99 to 2.02 Å", "replaces_atom": 86, "counts_as_the_interface": true, "energy_eV": {"r2SCAN": 0.24}, "electron_barrier_shift_eV": {"r2SCAN": 0.02}}, {"relaxed_in": "r2SCAN", "place": "the second atomic layer of Si", "sort": "in place of Si", "height_over_the_boundary_A": -3.0, "neighbours": "4 Si at 1.98 to 2.01 Å", "replaces_atom": 87, "counts_as_the_interface": true, "energy_eV": {"r2SCAN": 0.15, "HSE06": 0.16}, "electron_barrier_shift_eV": {"r2SCAN": 0.02, "HSE06": 0.04}}, {"relaxed_in": "r2SCAN", "place": "the second atomic layer of Si", "sort": "in place of Si", "height_over_the_boundary_A": -3.0, "neighbours": "4 Si at 1.99 to 2.02 Å", "replaces_atom": 88, "counts_as_the_interface": true, "energy_eV": {"r2SCAN": 0.0, "HSE06": 0.0}, "electron_barrier_shift_eV": {"r2SCAN": 0.04, "HSE06": 0.05}}, {"relaxed_in": "r2SCAN", "place": "the first atomic layer of Si", "sort": "in place of Si", "height_over_the_boundary_A": -1.1, "neighbours": "4 Si at 1.94 to 2.03 Å", "replaces_atom": 89, "counts_as_the_interface": true, "energy_eV": {"r2SCAN": 0.45}, "electron_barrier_shift_eV": {"r2SCAN": 0.06}}, {"relaxed_in": "r2SCAN", "place": "the interface", "sort": "as an interstitial", "height_over_the_boundary_A": -0.1, "neighbours": "4 Si at 1.86 to 1.87 Å", "largest_move_of_another_atom_A": 0.9, "counts_as_the_interface": true, "energy_eV": {"r2SCAN": 0.03}, "electron_barrier_shift_eV": {"r2SCAN": -0.01}}, {"relaxed_in": "r2SCAN", "place": "the interior of NiSi₂", "sort": "as an interstitial", "height_over_the_boundary_A": 7.7, "neighbours": "3 Si at 1.79 to 1.89 Å and 1 Ni at 1.91 Å", "counts_as_the_interface": false, "energy_eV": {"r2SCAN": 2.07}}, {"relaxed_in": "r2SCAN", "place": "the interior of NiSi₂", "sort": "in place of Si", "height_over_the_boundary_A": 8.5, "neighbours": "4 Ni at 2.28 to 2.44 Å", "replaces_atom": 135, "counts_as_the_interface": false, "energy_eV": {"r2SCAN": 2.79, "HSE06": 2.95}}, {"relaxed_in": "r2SCAN", "place": "the interior of NiSi₂", "sort": "in place of Si", "height_over_the_boundary_A": 8.9, "neighbours": "2 Si at 1.83 Å and 2 Ni at 2.03 to 2.07 Å", "replaces_atom": 135, "moved_off_that_site_A": 1.2, "largest_move_of_another_atom_A": 0.6, "counts_as_the_interface": false, "energy_eV": {"r2SCAN": 2.85}}], "change_in_an_electrons_potential_energy": {"about": "In r²SCAN, with the dopant on that lowest site: the median over the other atoms in slices of 4 Å, against the deep atoms of Si.", "height_over_the_boundary_A": [-29, -25, -21, -17, -14, -10, -6, -2, 2, 6, 9, 13, 16], "eV": [0.0, 0.0, 0.0, 0.0, 0.0, 0.01, -0.01, -0.09, -0.02, -0.04, -0.04, -0.04, -0.04]}, "structures": {"about": "Cartesian positions in Å, both relaxed in r²SCAN. The doped one has the lowest site at the interface, and began from PET-MAD's relaxed structure. Atoms count from 1.", "cell": [[3.8496, 5.4442, 0.0], [-7.6993, 5.4442, 0.0], [0.0, 0.0, 60.1069]], "boundary_z": 37.58, "held_atoms": [1, 2, 3, 4, 13, 14, 15, 16, 25, 26, 27, 28, 37, 38, 39, 40, 41, 42, 142, 143, 144, 145, 146, 147, 160, 161, 162, 163, 164, 165, 178, 179, 180, 181, 182, 183], "clean": ["Si -1.930 8.170 7.656", "Si -3.856 4.066 7.655", "Si -3.855 5.438 9.564", "Si -1.930 6.798 9.565", "Si -1.926 8.160 11.488", "Si -3.850 4.078 11.488", "Si -3.847 5.438 13.412", "Si -1.922 6.801 13.412", "Si -1.918 8.161 15.338", "Si -3.843 4.079 15.338", "Si -3.839 5.440 17.263", "Si -1.914 6.802 17.264", "Si 1.919 2.726 7.656", "Si -3.855 9.510 7.656", "Si 3.844 5.438 9.565", "Si -5.780 6.798 9.564", "Si 1.924 2.716 11.488", "Si -3.850 9.522 11.488", "Si 3.852 5.438 13.412", "Si -5.771 6.801 13.412", "Si 1.932 2.717 15.338", "Si -3.843 9.523 15.338", "Si 3.860 5.440 17.263", "Si -5.764 6.802 17.264", "Si -1.930 2.726 7.655", "Si -0.006 4.066 7.656", "Si -0.006 5.438 9.565", "Si 1.919 6.797 9.564", "Si -1.926 2.715 11.487", "Si -0.001 4.077 11.488", "Si 0.003 5.438 13.412", "Si 1.928 6.801 13.412", "Si -1.918 2.717 15.337", "Si 0.007 4.079 15.338", "Si 0.011 5.440 17.263", "Si 1.936 6.802 17.263", "H -1.930 7.302 6.440", "H -3.857 4.933 6.439", "H -5.780 7.303 6.439", "H -3.855 10.377 6.439", "H -1.929 1.858 6.439", "H -0.006 4.934 6.439", "Si -1.910 8.162 19.189", "Si -3.835 4.080 19.189", "Si -3.831 5.441 21.114", "Si -1.906 6.803 21.115", "Si -1.902 8.164 23.040", "Si -3.827 4.082 23.039", "Si -3.823 5.442 24.963", "Si -1.898 6.805 24.966", "Si -1.895 8.165 26.892", "Si -3.819 4.083 26.888", "Si -3.815 5.444 28.812", "Si -1.890 6.806 28.819", "Si -1.886 8.167 30.746", "Si -3.811 4.084 30.735", "Si 1.939 2.718 19.189", "Si -3.835 9.525 19.189", "Si 3.868 5.441 21.114", "Si -5.756 6.803 21.115", "Si 1.947 2.720 23.040", "Si -3.827 9.526 23.039", "Si 3.876 5.442 24.964", "Si -5.748 6.805 24.966", "Si 1.955 2.721 26.892", "Si -3.819 9.527 26.888", "Si 3.884 5.444 28.812", "Si -5.740 6.806 28.819", "Si 1.963 2.723 30.746", "Si -3.811 9.528 30.735", "Si -1.910 2.718 19.189", "Si 0.015 4.080 19.189", "Si 0.019 5.441 21.114", "Si 1.944 6.803 21.115", "Si -1.902 2.720 23.040", "Si 0.023 4.082 23.039", "Si 0.026 5.442 24.964", "Si 1.951 6.805 24.966", "Si -1.895 2.721 26.892", "Si 0.030 4.083 26.888", "Si 0.034 5.444 28.812", "Si 1.959 6.806 28.819", "Si -1.886 2.723 30.746", "Si 0.039 4.084 30.735", "Si -3.807 5.452 32.651", "Si -1.882 6.806 32.673", "Si -1.878 8.170 34.596", "Si -3.802 4.075 34.555", "Si -3.806 5.462 36.470", "Si -1.880 6.888 36.571", "Si -3.816 4.119 38.434", "Ni -1.894 8.180 38.553", "Si -3.820 6.965 38.587", "Ni -3.821 5.501 40.384", "Si -5.748 4.171 40.319", "Si -5.744 6.857 40.415", "Ni -1.900 8.260 42.276", "Si -3.824 6.905 42.245", "Si -3.822 9.593 42.256", "Si 3.893 5.452 32.651", "Si -5.732 6.806 32.673", "Si 1.972 2.726 34.596", "Si -3.802 9.519 34.555", "Si 0.044 0.018 36.470", "Si -5.730 6.888 36.571", "Si -3.816 9.563 38.434", "Ni 1.956 2.736 38.553", "Si 0.030 1.521 38.587", "Ni 0.028 0.057 40.383", "Si 1.951 4.171 40.319", "Si -1.894 1.413 40.415", "Ni 1.950 2.816 42.276", "Si 0.026 1.461 42.245", "Si 0.027 4.149 42.256", "Si 0.043 5.452 32.651", "Si 1.968 6.806 32.673", "Si -1.878 2.726 34.596", "Si 0.047 4.075 34.555", "Si 0.044 5.462 36.470", "Si -1.880 1.443 36.571", "Si 0.034 4.119 38.434", "Ni -1.894 2.736 38.553", "Si 0.030 6.965 38.587", "Ni 0.028 5.501 40.384", "Si -1.898 4.171 40.319", "Si -1.894 6.857 40.415", "Ni -1.900 2.816 42.276", "Si 0.026 6.905 42.245", "Si -3.822 4.149 42.256", "Ni 0.026 5.546 44.134", "Si -1.899 4.193 44.146", "Si -1.896 6.887 44.160", "Ni -1.894 2.823 46.050", "Si 0.030 6.910 46.032", "Si -3.815 4.171 46.030", "Ni 0.039 5.539 47.912", "Si -1.888 4.186 47.941", "Si -1.884 6.889 47.935", "Ni -1.880 2.807 49.835", "Si 0.043 6.892 49.826", "Si -3.804 4.172 49.820", "Ni 0.048 5.527 51.719", "Si -1.877 4.179 51.719", "Si -1.877 6.875 51.719", "Ni -1.876 2.805 53.607", "Si 0.049 6.901 53.607", "Si -3.801 4.153 53.607", "Ni 0.026 0.102 44.134", "Si 1.950 4.193 44.146", "Si -1.896 1.443 44.160", "Ni 1.956 2.823 46.050", "Si 0.030 1.466 46.032", "Si 0.034 4.171 46.030", "Ni 0.039 0.095 47.912", "Si 1.962 4.186 47.941", "Si -1.884 1.445 47.935", "Ni 1.969 2.807 49.835", "Si 0.043 1.447 49.826", "Si 0.045 4.173 49.820", "Ni 0.048 0.083 51.719", "Si 1.972 4.179 51.719", "Si -1.877 1.431 51.719", "Ni 1.974 2.805 53.607", "Si 0.049 1.457 53.607", "Si 0.049 4.153 53.607", "Ni -3.823 5.546 44.134", "Si -5.749 4.193 44.146", "Si -5.745 6.887 44.160", "Ni -1.894 8.267 46.050", "Si -3.820 6.910 46.032", "Si -3.815 9.616 46.030", "Ni -3.811 5.539 47.912", "Si -5.737 4.186 47.941", "Si -5.733 6.889 47.935", "Ni -1.880 8.252 49.835", "Si -3.806 6.892 49.826", "Si -3.804 9.617 49.820", "Ni -3.802 5.527 51.719", "Si -5.727 4.179 51.719", "Si -5.727 6.875 51.719", "Ni -1.876 8.249 53.607", "Si -3.801 6.901 53.607", "Si -3.801 9.598 53.607"], "doped": ["Si -1.930 8.170 7.884", "Si -3.856 4.066 7.883", "Si -3.855 5.438 9.792", "Si -1.930 6.798 9.792", "Si -1.925 8.158 11.715", "Si -3.850 4.075 11.714", "Si -3.846 5.434 13.639", "Si -1.921 6.796 13.638", "Si -1.917 8.155 15.563", "Si -3.842 4.073 15.564", "Si -3.838 5.431 17.491", "Si -1.913 6.793 17.488", "Si 1.919 2.726 7.883", "Si -3.855 9.510 7.884", "Si 3.844 5.438 9.792", "Si -5.780 6.798 9.792", "Si 1.925 2.714 11.715", "Si -3.850 9.519 11.714", "Si 3.853 5.435 13.637", "Si -5.770 6.796 13.637", "Si 1.933 2.711 15.561", "Si -3.841 9.517 15.561", "Si 3.862 5.432 17.485", "Si -5.762 6.793 17.485", "Si -1.930 2.726 7.883", "Si -0.006 4.066 7.883", "Si -0.006 5.438 9.792", "Si 1.919 6.797 9.792", "Si -1.925 2.714 11.714", "Si 0.000 4.075 11.713", "Si 0.004 5.434 13.637", "Si 1.929 6.796 13.636", "Si -1.917 2.711 15.561", "Si 0.008 4.072 15.560", "Si 0.012 5.432 17.485", "Si 1.937 6.793 17.484", "H -1.930 7.302 6.667", "H -3.857 4.933 6.666", "H -5.780 7.303 6.667", "H -3.855 10.377 6.667", "H -1.929 1.858 6.667", "H -0.006 4.934 6.667", "Si -1.909 8.152 19.414", "Si -3.834 4.070 19.417", "Si -3.830 5.428 21.346", "Si -1.905 6.790 21.339", "Si -1.902 8.149 23.265", "Si -3.826 4.067 23.275", "Si -3.823 5.424 25.209", "Si -1.897 6.786 25.190", "Si -1.894 8.140 27.120", "Si -3.820 4.063 27.145", "Si -3.821 5.420 29.089", "Si -1.893 6.783 29.051", "Si -1.911 8.140 30.984", "Si -3.814 4.061 31.042", "Si 1.941 2.708 19.410", "Si -3.833 9.514 19.409", "Si 3.870 5.430 21.333", "Si -5.753 6.790 21.334", "Si 1.950 2.706 23.258", "Si -3.825 9.512 23.255", "Si 3.879 5.428 25.178", "Si -5.745 6.789 25.183", "Si 1.959 2.707 27.104", "Si -3.814 9.508 27.099", "Si 3.887 5.431 29.015", "Si -5.733 6.789 29.027", "Si 1.996 2.681 30.962", "Si -3.819 9.538 30.948", "Si -1.909 2.709 19.408", "Si 0.016 4.069 19.408", "Si 0.020 5.429 21.331", "Si 1.945 6.791 21.331", "Si -1.901 2.706 23.254", "Si 0.025 4.066 23.253", "Si 0.028 5.427 25.174", "Si 1.952 6.788 25.175", "Si -1.895 2.706 27.096", "Si 0.031 4.065 27.094", "Si 0.040 5.419 29.018", "Si 1.960 6.784 29.008", "Si -1.891 2.713 30.916", "Si 0.055 4.042 30.928", "Si -3.785 5.289 33.098", "Si -1.882 6.795 32.931", "Si -1.597 8.366 34.707", "C -3.796 4.077 34.672", "Si -3.781 5.307 36.238", "Si -1.908 6.870 36.541", "Si -3.804 4.145 38.349", "Ni -1.900 8.192 38.533", "Si -3.815 6.946 38.519", "Ni -3.822 5.498 40.334", "Si -5.748 4.171 40.306", "Si -5.736 6.849 40.412", "Ni -1.901 8.259 42.267", "Si -3.822 6.899 42.226", "Si -3.823 9.591 42.268", "Si 3.869 5.507 32.845", "Si -5.681 6.738 32.890", "Si 1.980 2.743 34.728", "Si -3.723 9.517 34.680", "Si 0.018 0.087 36.518", "Si -5.646 6.793 36.598", "Si -3.829 9.567 38.460", "Ni 1.965 2.732 38.572", "Si 0.026 1.528 38.613", "Ni 0.027 0.052 40.404", "Si 1.949 4.172 40.332", "Si -1.893 1.416 40.426", "Ni 1.949 2.809 42.271", "Si 0.026 1.456 42.254", "Si 0.030 4.151 42.261", "Si 0.045 5.460 32.799", "Si 1.921 6.864 32.864", "Si -2.161 2.934 34.686", "Si -0.028 4.063 34.668", "Si 0.039 5.478 36.536", "Si -1.934 1.525 36.581", "Si 0.039 4.114 38.471", "Ni -1.898 2.752 38.581", "Si 0.031 6.986 38.601", "Ni 0.029 5.515 40.397", "Si -1.897 4.180 40.329", "Si -1.904 6.869 40.396", "Ni -1.895 2.820 42.283", "Si 0.027 6.911 42.254", "Si -3.823 4.151 42.229", "Ni 0.030 5.544 44.139", "Si -1.896 4.191 44.151", "Si -1.895 6.886 44.153", "Ni -1.892 2.822 46.055", "Si 0.032 6.909 46.035", "Si -3.815 4.170 46.020", "Ni 0.041 5.538 47.915", "Si -1.886 4.185 47.943", "Si -1.884 6.886 47.933", "Ni -1.880 2.809 49.837", "Si 0.044 6.891 49.827", "Si -3.805 4.172 49.819", "Ni 0.048 5.527 51.719", "Si -1.877 4.179 51.719", "Si -1.877 6.875 51.719", "Ni -1.876 2.805 53.607", "Si 0.049 6.901 53.607", "Si -3.801 4.153 53.607", "Ni 0.024 0.098 44.143", "Si 1.952 4.186 44.147", "Si -1.896 1.444 44.165", "Ni 1.957 2.819 46.050", "Si 0.031 1.461 46.036", "Si 0.035 4.170 46.034", "Ni 0.039 0.093 47.918", "Si 1.963 4.183 47.942", "Si -1.883 1.444 47.939", "Ni 1.970 2.807 49.837", "Si 0.044 1.447 49.828", "Si 0.046 4.172 49.822", "Ni 0.048 0.083 51.719", "Si 1.972 4.179 51.719", "Si -1.877 1.431 51.719", "Ni 1.974 2.805 53.607", "Si 0.049 1.457 53.607", "Si 0.049 4.153 53.607", "Ni -3.823 5.540 44.113", "Si -5.750 4.188 44.141", "Si -5.746 6.884 44.160", "Ni -1.894 8.263 46.045", "Si -3.820 6.903 46.023", "Si -3.816 9.614 46.036", "Ni -3.811 5.535 47.905", "Si -5.739 4.182 47.939", "Si -5.734 6.887 47.937", "Ni -1.881 8.250 49.833", "Si -3.807 6.889 49.823", "Si -3.804 9.615 49.823", "Ni -3.802 5.527 51.719", "Si -5.727 4.179 51.719", "Si -5.727 6.875 51.719", "Ni -1.876 8.249 53.607", "Si -3.801 6.901 53.607", "Si -3.801 9.598 53.607"]}, "notes_on_the_results": {"warnings": ["Inside NiSi₂, r²SCAN puts C 0.72 eV lower as an interstitial, so the main value from there isn't counted from its lowest site."]}, "run_times": ["r²SCAN relaxation in our DFT code, 25 runs (183 to 184 atoms): 166 to 545 s each on 16 vCPUs (AMD EPYC).", "search of the dopant's sites with the learned potential PET-MAD (183 atoms): 778 s on 16 vCPUs (AMD EPYC).", "r²SCAN single point in our DFT code, 32 runs (2 to 184 atoms): 3 to 569 s each on 16 vCPUs (AMD EPYC).", "HSE06 single point in our DFT code, 12 runs (183 atoms): 292 to 536 s each on 32 vCPUs (AMD EPYC).", "r²SCAN relaxation in our DFT code, 5 runs (366 atoms): 145 to 432 s each on 32 vCPUs (AMD EPYC).", "r²SCAN single point in our DFT code, 4 runs (366 atoms): 187 to 480 s each on 32 vCPUs (AMD EPYC).", "r²SCAN band edges of a bulk crystal in our DFT code, 2 runs (2 atoms): 5 s each on 16 vCPUs (AMD EPYC).", "HSE06 band edges of a bulk crystal in our DFT code (2 atoms): 7 s on 16 vCPUs (AMD EPYC)."]}